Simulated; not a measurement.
{"title": "HF breaking the Si–Ge back bond of (*Ge)₂(*GeF)SiF, on Si(100)-(2×1), with one F on each dimer atom", "sort": "cleavage of a back bond", "process": "chemical etching, by neutral molecules or atoms in a vacuum, with no ions, light or solvent", "equation": "(*Ge)₂(*GeF)SiF + HF(g) → (*Ge)(*GeF)SiF₂ + *GeH", "notation": "A star marks an atom that is bound to the rest of the solid, a dot a dangling bond, and (g) one molecule or atom in the gas.", "surface": "Si(100)-(2×1), with one F on each dimer atom. Ge took the place of three of the Si atoms that bind the reacting atom to the solid.", "molecules": ["HF, hydrogen fluoride"], "series": [{"series": "A molecule breaks one of a surface atom's bonds (the proton's relay: none; the surface: Si(100)-(2×1), with one F on each dimer atom; the site: 1; the bond: to *Ge (a back bond); the atom's end groups: F; the atom's bonds to the solid: 3; the atom's replaced neighbours: 3 Ge)", "what_changes": "the etchant", "here": "HF"}, {"series": "A molecule breaks one of a surface atom's bonds (the etchant: HF; the proton's relay: none; the surface: Si(100)-(2×1), with one F on each dimer atom; the site: 1; the atom's end groups: F; the atom's bonds to the solid: 3; the atom's replaced neighbours: 3 Ge; the kind of bond: one to the solid)", "what_changes": "the bond", "here": "to *Ge (a back bond)"}, {"series": "A molecule breaks one of a surface atom's bonds (the etchant: HF; the proton's relay: none; the surface: Si(100)-(2×1), with one F on each dimer atom; the site: 1; the atom's end groups: F; the atom's bonds to the solid: 3; the kind of bond: one to the solid)", "what_changes": "the atom's replaced neighbours, and where an atom has unlike bonds the one that breaks", "here": "3 Ge, bond to *Ge (a back bond)"}, {"series": "A molecule breaks one of a surface atom's bonds (the etchant: HF; the proton's relay: none; the surface: Si(100)-(2×1), with one F on each dimer atom; the site: 1; the atom's end groups at first: F; the atom's replaced neighbours: 3 Ge; the kind of bond: one to the solid; the earlier steps' gas: F₂)", "what_changes": "the number of earlier steps on that atom, and where an atom has unlike bonds the one that breaks", "here": "0, (*Ge)₂(*GeF)SiF, bond to *Ge (a back bond)"}, {"series": "A molecule breaks one of a surface atom's bonds (the etchant: HX; the proton's relay: none; the surface: Si(100)-(2×1), with one X on each dimer atom; the site: 1; the bond: to *Ge (a back bond); the atom's end groups: X; the atom's bonds to the solid: 3; the atom's replaced neighbours: 3 Ge)", "what_changes": "the halogen X", "here": "F"}], "method": {"slab": "The slab was cut from the bulk crystal, with 7 atomic layers and an H-capped back. The lowest 2 layers and their H are held. For this record DFT relaxed all but the 32 held atoms of the slab's 80 (Ge₃Si₅₃H₁₆F₈), in a periodic cell of 10.87 by 10.87 Å at 90° (1.18 nm²) that is 25 Å high. The cell's sides and the held atoms' places were set beforehand, with our DFT code, another plane-wave PAW code.", "dft": "Plane-wave PAW DFT in VASP 6.6.1, with a cutoff of 500 eV, a 2×2 mesh of k-points shifted from Γ by 0.5 and 0.5 of a step, Gaussian smearing of 0.01 eV and a dipole correction. Each gas is one molecule in a box, at the same cutoff. The PAW datasets are VASP's F_GW_new, Ge_d, H_GW and Si, whose projectors are applied in real space on slabs. Structures were converged on r²SCAN+rVV10's own forces, to 0.03 eV/Å unless a doubt says otherwise, by our optimiser, in which a learned potential only chooses the next point. Each energy is then a single point from a fresh start, with its total moment held at a whole number. Where a closed shell on a slab had orbitals that polarise easily, or a narrow gap, a start with opposed moments was tried too, and a triplet if that won, if the gap was narrow or, in r²SCAN+rVV10, if one atom had filled and empty levels close together. A molecule with a small gap was tried at other total moments. Other methods began from r²SCAN+rVV10's moments, and on a slab kept an open shell's total. The lowest state is given, and that search can miss a lower one. The values in HSE06-D3(BJ), rev-vdW-DF2 and RPBE are such single points on r²SCAN+rVV10's structures, and not those methods' own minima or saddles. RPBE has no dispersion term, so can put a state that dispersion binds, as it does a large adsorbed molecule, far too high. Short launches in RPBE start each run, seed its spins, and print the charges of r²SCAN+rVV10's orbitals, which they then hold still. Their energies and forces, of which VASP can warn, aren't used. HSE06's exact exchange is on VASP's coarser grid (PRECFOCK = Fast), which by an estimate puts about 1% of such cases off by 0.02 to 0.05 eV, or over 10% of a small value.", "search": "Paths were searched with the potential PET-MAD (PET-MAD-S 1.6, learned from r²SCAN without spin), with D3(BJ) added. From 2 choices of reacting atoms it relaxed 98 poses with the bonds half made, tried to climb from 4 of them to saddles, and drove the bonds from 10 other starts, and found 14 paths, repeats included. 2 of the lowest paths were then tried in DFT. The record gives one that runs downhill from the gas if there is one, and otherwise the lowest, preferring those without side reactions. Each saddle has a negative curvature in DFT, and was followed down on both sides. A lower path, or another reaction altogether, may exist. Any barrier between the gas and the path's start wasn't searched for in DFT. Beside those counts, a second search from 23 new starts, with another learned potential, offered DFT one further path. The lowest product was also sought by a second search, from new starts. DFT also relaxed an adsorbed form that an earlier search had met on this surface, for this step or another. That gave the adsorbed complex.", "clusters": "A value “on a cluster” is the slab's in HSE06-D3(BJ), plus the named method's less HSE06-D3(BJ)'s on H16F2Ge3Si6, which is cut from each structure around the reacting atoms, with H on its 15 cut bonds. A gas is its own cluster. Those runs are PySCF's, all-electron and scalar-relativistic (X2C), with density fitting and no counterpoise correction. The functionals are in x2c-TZVPPall with added diffuse functions, and the VV10 and rVV10 terms are evaluated on densities that were converged without them. Whatever the cluster leaves out, such as most of a molecule's binding by dispersion, stays the hybrid's. As a test of the cut, the change from r²SCAN+rVV10 to HSE06-D3(BJ) in the reaction energy differs by 0.06 eV between cluster and slab, or 8% of that value. In six steps of deposition, ωB97M-V's values on a cluster lay a mean 0.07 eV (6%) from its values on the whole slab in our DFT code, mostly binding more, and 0.19 eV (25%) for one adsorption.", "zero_point_terms": "They are harmonic, from the vibrations of 10 atoms at and around the reacting bonds, with all the others held. DFT's are from central differences of 0.03 Å, which soften the turning of an X–H, so that a free H₂'s or HF's reads up to about 200i cm⁻¹. "}, "known_errors": ["Where 17 saddles from the same search were set against experiments, mostly for small molecules on silicon and metals, r²SCAN+rVV10's energy from the gas was off by 0.38 eV on average (70% of their mean size), and too low in 16. Against seven measured activation energies of eliminations from silanes, halodisilanes and germanes in the gas, r²SCAN+rVV10 with zero-point terms was off by 0.18 eV on average (8%), and missed our mark on the changes between like reactions (0.28 eV off, or about 100% of their mean size). On those molecules ωB97M-V (7%) and CCSD(T) (5%) met our marks. The highest step of one atom's removal didn't predict the measured activation energies of eight whole etches of Si and SiO₂, and missed our mark. Three of those, all by halogens or their atoms, had a stage for which no path to a stable product was found, and the other five were off by 0.8 eV on average (about 80%). These checks, and any counts of repeated searches, are from calculations in our DFT code, another code. The quickest 26 of 28 steps that were searched afresh in both codes had the same sort of outcome, though in one a search found only a part of the path. Their r²SCAN+rVV10 barriers and other energies differed by a mean 0.018 eV (under 2%), and by at most 0.05 eV but for two reaction energies (0.13 and 0.28 eV), whose searches probably found different products. The other 2 weren't compared.", "In a random 44 steps with a whole barrier, a harder search from another seed moved that by a mean 0.04 eV (3%), and lowered no highest saddle by over 0.05 eV, but in two it found only a barrier 0.3 or 0.5 eV (5 or 48%) higher. Of eight with a partial or stray path, it lowered one by 1.05 eV (75% of those barriers' mean). Of 11 with no barrier, it gave a saddle in one. ", "Energies are electronic ones, extrapolated to no smearing, with no zero-point, thermal or entropy terms and no spin–orbit coupling. They hold for this slab and coverage, and the slab's size wasn't varied for this case."], "reacting_bonds": {"mechanism_searched": "The reacting Si atom gains F, and the Ge atom from which it parts gains H.", "site_and_mechanism": "directly", "bonds_to_form": ["Si49–F81", "Ge48–H82"], "bonds_to_break": ["F81–H82", "Si49–Ge48"]}, "outcome": "One saddle was found on the path.", "values": [{"quantity": "barrier", "definition": "The energy of the saddle less that of the adsorbed complex. The path itself starts 0.09 eV above the latter, and no barrier between those two was calculated.", "eV": {"r²SCAN+rVV10": 1.53, "HSE06-D3(BJ)": 1.62, "rev-vdW-DF2": 1.43, "RPBE": 1.47, "ωB97M-V on a cluster": null}, "agreement": "The slab's 3 methods with dispersion span 0.19 eV, or 12% of r²SCAN+rVV10's value.", "zero_point_term_to_add_eV": {"r²SCAN+rVV10": -0.11}}, {"quantity": "saddle's energy from the gas", "definition": "The energy of the saddle less that of the reactants apart. It's negative where the saddle lies below the gas's level.", "eV": {"r²SCAN+rVV10": 1.03, "HSE06-D3(BJ)": 1.27, "rev-vdW-DF2": 1.03, "RPBE": 1.44, "ωB97M-V on a cluster": 1.28}, "agreement": "The slab's 3 methods with dispersion agree on the sign, and span 0.24 eV, or 23% of r²SCAN+rVV10's value. RPBE, without dispersion, has the same sign as r²SCAN+rVV10.", "zero_point_term_to_add_eV": {"r²SCAN+rVV10": -0.03}}, {"quantity": "reverse barrier", "definition": "The energy of the saddle less that of the path's end.", "eV": {"r²SCAN+rVV10": 1.75, "HSE06-D3(BJ)": 1.73, "rev-vdW-DF2": 1.6, "RPBE": 1.63, "ωB97M-V on a cluster": 1.91}, "agreement": "The slab's 3 methods with dispersion span 0.15 eV, or 9% of r²SCAN+rVV10's value.", "zero_point_term_to_add_eV": {"r²SCAN+rVV10": -0.05}}, {"quantity": "adsorption energy", "definition": "The energy of the adsorbed complex less that of the reactants apart. It's negative where the gas binds, before it reacts. Only places near the reacting sites were searched.", "eV": {"r²SCAN+rVV10": -0.5, "HSE06-D3(BJ)": -0.35, "rev-vdW-DF2": -0.39, "RPBE": -0.04, "ωB97M-V on a cluster": null}, "agreement": "The slab's 3 methods with dispersion agree on the sign, and span 0.15 eV, or 30% of r²SCAN+rVV10's value. RPBE, without dispersion, has the same sign as r²SCAN+rVV10.", "zero_point_term_to_add_eV": {"r²SCAN+rVV10": 0.08}}, {"quantity": "reaction energy", "definition": "The energy of the path's end less that of the reactants apart. It's negative where the step releases energy. The product is the minimum in which this path ends, and may not be the lowest.", "eV": {"r²SCAN+rVV10": -0.72, "HSE06-D3(BJ)": -0.47, "rev-vdW-DF2": -0.57, "RPBE": -0.19, "ωB97M-V on a cluster": -0.64}, "agreement": "The slab's 3 methods with dispersion agree on the sign, and span 0.25 eV, or 35% of r²SCAN+rVV10's value. RPBE, without dispersion, has the same sign as r²SCAN+rVV10.", "zero_point_term_to_add_eV": {"r²SCAN+rVV10": 0.02}}], "rate_constants": {"about": "log₁₀ of rates in s⁻¹ over one saddle at one site, by harmonic transition-state theory. Each takes its method's energies, and r²SCAN+rVV10's quantum vibrations of the atoms that the zero-point terms cover, with those under 50 cm⁻¹ raised to that. The spread is that of the methods with dispersion. It isn't the whole error, since tunnelling, other paths, anharmonic motion and the other atoms' entropy are left out. None is given where a barrier is too low for the theory, or from a molecule that the method binds by under 3kT. They haven't been checked against measurements, and aren't rates of growth or etching.", "tables": [{"of": "From the gas over the saddle. It's for a free site and an ideal gas at 1 Torr, and holds while adsorbed molecules mostly desorb again. None is given where they would mostly fill the site.", "rates": [{"celsius": 25, "log10_per_second": {"r²SCAN+rVV10": -13.8, "HSE06-D3(BJ)": -17.8, "rev-vdW-DF2": -13.9, "RPBE": -20.7, "ωB97M-V on a cluster": -18.0}, "spread_in_decades": 4.2}, {"celsius": 250, "log10_per_second": {"r²SCAN+rVV10": -6.7, "HSE06-D3(BJ)": -9.0, "rev-vdW-DF2": -6.7, "RPBE": -10.6, "ωB97M-V on a cluster": -9.1}, "spread_in_decades": 2.4}, {"celsius": 600, "log10_per_second": {"r²SCAN+rVV10": -2.8, "HSE06-D3(BJ)": -4.2, "rev-vdW-DF2": -2.8, "RPBE": -5.1, "ωB97M-V on a cluster": -4.2}, "spread_in_decades": 1.4}]}, {"of": "From the adsorbed complex over the saddle. The molecule can desorb instead, so this doesn't rank gases by how readily they react.", "rates": [{"celsius": 25, "log10_per_second": {"r²SCAN+rVV10": -11.4, "HSE06-D3(BJ)": -13.0, "rev-vdW-DF2": -9.8, "RPBE": null}, "spread_in_decades": 3.2}, {"celsius": 250, "log10_per_second": {"r²SCAN+rVV10": -1.1, "HSE06-D3(BJ)": -2.0, "rev-vdW-DF2": -0.1, "RPBE": null}, "spread_in_decades": 1.9}, {"celsius": 600, "log10_per_second": {"r²SCAN+rVV10": 4.4, "HSE06-D3(BJ)": 3.9, "rev-vdW-DF2": 5.0, "RPBE": null}, "spread_in_decades": 1.1}]}, {"of": "Backwards from the path's end over the saddle.", "rates": [{"celsius": 25, "log10_per_second": {"r²SCAN+rVV10": -16.1, "HSE06-D3(BJ)": -15.8, "rev-vdW-DF2": -13.7, "RPBE": -14.0, "ωB97M-V on a cluster": -18.9}, "spread_in_decades": 5.2}, {"celsius": 250, "log10_per_second": {"r²SCAN+rVV10": -3.6, "HSE06-D3(BJ)": -3.4, "rev-vdW-DF2": -2.2, "RPBE": -2.4, "ωB97M-V on a cluster": -5.2}, "spread_in_decades": 3.0}, {"celsius": 600, "log10_per_second": {"r²SCAN+rVV10": 3.1, "HSE06-D3(BJ)": 3.2, "rev-vdW-DF2": 3.9, "RPBE": 3.8, "ωB97M-V on a cluster": 2.2}, "spread_in_decades": 1.7}]}]}, "notes": ["A separate search over sites and conformers found no product of this equation alone that lies more than 0.05 eV below this path's.", "ωB97M-V on a cluster gave no energy for the adsorbed complex. That calculation wasn't run."], "states": {"about": "All of these are r²SCAN+rVV10's, unless a key names another method. An atom's number is its place in the cell, and a bonded neighbour is any atom within about 1.3 times the sum of the covalent radii, which at a saddle can be a mere contact. Energies count from the surface before the step, with any arriving gas far away. An imaginary wavenumber is from DFT's curvature along a direction that the optimiser's model gave, so its size is roughly a lower limit. Stiff vibrations are the harmonic ones above 1300 cm⁻¹, of the atoms around the reacting bonds alone. A slab's gap and edges are those of the whole thin slab at its k-points, surface states and underside included, so they aren't the material's own. Those points omit Γ, so they can overstate even the slab's gap, and serve only to compare states. Where a molecule has no bound empty level, its LUMO is a state of its box. The dipole is the whole cell's, and is positive where its positive end is on top. Bader's charges are left out where their basins were doubtful, and on a slab with covalent bonds between like atoms, where their signs can mislead. Hirshfeld's are on another scale, and are usually several times smaller. ", "in_order": [{"state": "the surface before the step", "is": "a minimum", "lengths_Å": {"Si49–Ge48": 2.38}, "bonded_neighbours_Å": {"Ge48": "Si49 2.38, Si56 2.38, Si33 2.40, Si36 2.41", "Si49": "F73 1.60, Ge48 2.38, Ge41 2.38, Ge52 2.46"}, "hirshfeld_charges_e": {"Ge48": -0.03, "Si49": 0.21}, "gap_eV": {"r²SCAN+rVV10": 1.45, "HSE06-D3(BJ)": 1.89}, "band_edges_from_the_vacuum_eV": {"r²SCAN+rVV10": {"highest_filled": -6.84, "lowest_empty": -5.39}, "HSE06-D3(BJ)": {"highest_filled": -7.19, "lowest_empty": -5.3}}, "dipole_e_Å": -1.09}, {"state": "the arriving gas", "is": "a molecule of HF", "lengths_Å": {"F81–H82": 0.92}, "stiff_vibrations_per_cm": [4055], "bonded_neighbours_Å": {"F81": "H82 0.92", "H82": "F81 0.92"}, "hirshfeld_charges_e": {"F81": -0.22, "H82": 0.22}, "homo_lumo_gap_eV": {"r²SCAN+rVV10": 9.72, "HSE06-D3(BJ)": 10.73}}, {"state": "the adsorbed complex", "is": "a minimum off the path, the lowest that was found with the gas whole, which may lie at another site", "energy_eV": -0.5, "lengths_Å": {"F81–H82": 0.94, "H82–F76": 1.68, "H82–Ge52": 2.64}, "stiff_vibrations_per_cm": [3578], "bonded_neighbours_Å": {"Ge52": "F76 1.80, Si43 2.39, Si44 2.39, Si49 2.45", "F76": "Ge52 1.80", "F81": "H82 0.94", "H82": "F81 0.94"}, "hirshfeld_charges_e": {"Ge52": 0.18, "F76": -0.2, "F81": -0.17, "H82": 0.16}, "gap_eV": {"r²SCAN+rVV10": 1.46, "HSE06-D3(BJ)": 1.9}, "dipole_e_Å": -1.02}, {"state": "the path's start", "is": "a minimum", "energy_eV": -0.42, "lengths_Å": {"Si49–F81": 3.49, "Ge48–H82": 3.34, "F81–H82": 0.93, "Si49–Ge48": 2.38}}, {"state": "the saddle", "is": "a saddle", "energy_eV": 1.03, "lengths_Å": {"Si49–F81": 1.87, "Ge48–H82": 1.98, "F81–H82": 1.05, "Si49–Ge48": 2.82}, "angles_deg": {"H82–F81–Si49": 87, "Ge48–Si49–F81": 75, "F81–H82–Ge48": 151, "Si49–Ge48–H82": 48}, "imaginary_wavenumber_per_cm": 392, "stiff_vibrations_per_cm": [1949], "bonded_neighbours_Å": {"Ge48": "Si56 2.39, Si36 2.40, Si33 2.41, Si49 2.82", "Si49": "F73 1.62, F81 1.87, Ge41 2.39, Ge52 2.44, Ge48 2.82", "F81": "H82 1.05, Si49 1.87", "H82": "F81 1.05"}, "hirshfeld_charges_e": {"Ge48": -0.07, "Si49": 0.27, "F81": -0.05, "H82": 0.1}, "gap_eV": {"r²SCAN+rVV10": 1.33, "HSE06-D3(BJ)": 1.75}, "dipole_e_Å": -1.02}, {"state": "the path's end", "is": "a minimum", "energy_eV": -0.72, "lengths_Å": {"Si49–F81": 1.59, "Ge48–H82": 1.53, "F81–H82": 2.29, "Si49–Ge48": 3.59}, "stiff_vibrations_per_cm": [2063], "bonded_neighbours_Å": {"Ge48": "H82 1.53, Si33 2.37, Si56 2.38, Si36 2.38", "Si49": "F81 1.59, F73 1.60, Ge52 2.43, Ge41 2.44", "F81": "Si49 1.59", "H82": "Ge48 1.53"}, "hirshfeld_charges_e": {"Ge48": 0.03, "Si49": 0.36, "F81": -0.17, "H82": -0.08}, "gap_eV": {"r²SCAN+rVV10": 1.54, "HSE06-D3(BJ)": 1.98}, "dipole_e_Å": -1.11}]}, "structures": {"about": "Positions in Å of the reacting groups and the atoms that hold them, with the vacuum along +z. The minima and saddles are r²SCAN+rVV10's. The slab is periodic in its plane, so two bonded atoms may be printed a cell apart.", "the path's start": "Si33 -0.02 5.46 12.45; Si36 2.73 2.70 12.25; Ge41 4.13 6.76 13.77; Ge48 1.40 4.03 13.75; Si49 3.21 4.94 15.00; Ge52 4.94 3.21 14.92; Si56 0.48 2.18 14.94; F73 2.86 5.30 16.51; F81 -0.08 5.32 16.10; H82 -0.17 4.57 16.65", "the saddle": "Si33 0.00 5.42 12.45; Si36 2.75 2.73 12.29; Ge41 4.15 6.79 13.78; Ge48 1.45 4.06 13.81; Si49 3.61 5.06 15.33; Ge52 5.01 3.10 14.95; Si56 0.49 2.18 14.91; F73 4.46 5.56 16.62; F81 2.10 5.22 16.43; H82 1.54 4.82 15.63", "the path's end": "Si33 -0.07 5.45 12.37; Si36 2.73 2.70 12.23; Ge41 4.19 6.75 13.90; Ge48 1.29 3.98 13.63; Si49 3.96 5.14 15.72; Ge52 5.07 3.10 15.00; Si56 0.48 2.19 14.97; F73 5.07 5.63 16.77; F81 2.65 5.06 16.61; H82 2.24 4.94 14.36"}, "run_times": ["search for the step's paths with the learned potential PET-MAD and D3(BJ) (82 atoms): 1,416 s on 16 vCPUs (AMD EPYC).", "starts for a second search with the learned potential PET-MAD and D3(BJ) (82 atoms): 255 s on 8 vCPUs (AMD EPYC).", "searches for saddles and their ends with a learned potential, and not DFT (82 atoms): 65 s on one shared H100.", "single points on a second search's paths with the learned potential PET-MAD and D3(BJ) (82 atoms): 30 s on 4 vCPUs (AMD EPYC).", "search for the lowest product with the learned potential PET-MAD and D3(BJ) (82 atoms): 168 s on 16 vCPUs (Intel Xeon).", "first guesses at the step's saddles with the learned potential PET-MAD and D3(BJ) (82 atoms): 275 s on 16 vCPUs (AMD EPYC).", "relaxations with a learned potential, and not DFT (82 atoms): 28 s on one shared H100.", "checks of the proposed structures with the learned potential PET-MAD and D3(BJ) (82 atoms): 34 s on 8 vCPUs (AMD EPYC).", "single points of a molecule or a capped cluster in HSE06-D3(BJ), ωB97M-V, r²SCAN+rVV10, in a triple-zeta basis, in PySCF, 3 runs (25 to 27 atoms): 326 to 422 s each on 16 vCPUs (AMD EPYC, Intel Xeon).", "single points of a molecule or a capped cluster in HSE06-D3(BJ), ωB97M-V, r²SCAN+rVV10, in a triple-zeta basis, in PySCF (2 atoms): 10 s on 8 vCPUs (AMD EPYC)."]}